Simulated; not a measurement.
{"formula": "Ni6In2N", "space_group": "P4/mmm", "property": "electric field gradients and quadrupole couplings", "method": {"name": "r²SCAN", "program": "our DFT code", "known_error": "In our tests on 74 crystals, 83 quadrupole couplings of various elements lay typically 10% from the measured ones, and within 25% four times in five, though small ones can be far off."}, "notes": ["The gradients are for atoms at rest. Vzz is the tensor's principal value of largest size. A coupling is the size of eQVzz/h, for the isotope's tabulated quadrupole moment Q (Stone, IAEA, INDC(NDS)-0833, 2021). A site's number counts its element's sites in the structure's order.", "Spin–orbit coupling is left out, which can move the gradients at and beside In. In our tests it moved some heavy elements' by next to nothing, and Bi's in Bi₂Se₃ by over half."], "caution": "Some of these results are doubtful; see the notes after them.", "values": {"sites": {"Ni1": {"Vzz_1e21_V_per_m2": -3.54, "asymmetry": 0.29, "isotope": "61Ni", "quadrupole_coupling_size_MHz": 13.9, "highest_NQR_line_MHz": 7.04}, "Ni2": {"Vzz_1e21_V_per_m2": -2.99, "asymmetry": 0.74, "isotope": "61Ni", "quadrupole_coupling_size_MHz": 11.7, "highest_NQR_line_MHz": 6.37}, "Ni3": {"Vzz_1e21_V_per_m2": 2.77, "asymmetry": 0.0, "isotope": "61Ni", "quadrupole_coupling_size_MHz": 10.8, "highest_NQR_line_MHz": 5.42}, "In": {"Vzz_1e21_V_per_m2": 0.65, "asymmetry": 0.0, "Vzz_axis": "along c", "isotope": "115In", "quadrupole_coupling_size_MHz": 12.2, "highest_NQR_line_MHz": 2.03}, "N": {"Vzz_1e21_V_per_m2": 1.42, "asymmetry": 0.0, "isotope": "14N", "quadrupole_coupling_size_MHz": 0.701, "highest_NQR_line_MHz": 0.526}}}, "structure": {"cell": {"a": 3.78, "c": 7.525}, "sites": [["Ni", "2e", 0, 0.5, 0.5], ["Ni", "2f", 0, 0.5, 0], ["Ni", "2g", 0, 0, 0.253], ["In", "2h", 0.5, 0.5, 0.263], ["N", "1a", 0, 0, 0]], "relaxed_in": "r²SCAN", "starting_structure": "a calculated one, made by putting other elements into a structure from the Materials Project or the Crystallography Open Database and relaxing it with the learned potential PET-OMat"}, "ground_state": {"method": "r²SCAN", "program": "our DFT code", "energy_above_hull_meV_per_atom": 38, "magnetic_order": "none"}, "notes_on_the_results": {"notes": ["By Löwdin's projections, In's p orbital along the axis of Vzz holds 0.84 electrons, and the two across it 0.85 each on average. These counts move charge from anions to cations, so they compare only between sites with like neighbours, and to about 0.03 electron. In our tests an imbalance of under 0.2 electron followed the gradient poorly.", "The gradient at Ni1, Ni2 and Ni3 is less sure than the known error says. In our repeats of gradients over 0.3 × 10²¹ V/m² that passed our other checks, our DFT code's and VASP's sizes differed by over a quarter at 17 of 48 sites of Ni and 12 of 44 of Ir, against 4% of all others.", "At Ni1, Ni2, Ni3 and N, a coarser mesh of k-points may change the gradient by up to a quarter, or by 0.04 × 10²¹ V/m² where it is small.", "The remaining notes are on the crystal's structure and ground state.", "Another structure of this formula, one from Alexandria in space group Fm-3m, lies 22 meV per atom below the crystal."]}, "run_times": {"this_property": ["Our DFT code, r²SCAN single point with electric field gradients (9 atoms, 3,584 k-points): 23 s on 16 vCPUs (AMD EPYC).", "Our DFT code, r²SCAN single point with electric field gradients (9 atoms, 1,728 k-points): 53 s on 4 vCPUs (AMD EPYC).", "Our DFT code, r²SCAN single point (9 atoms, 810 k-points): 31 s on 4 vCPUs (AMD EPYC).", "Together these used 12 vCPU-minutes."]}}